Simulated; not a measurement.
{"formula": "C16H20O2", "space_group": "P-1", "property": "Bader charges", "method": {"name": "r²SCAN+rVV10, with Bader's analysis of the density", "program": "our DFT code", "known_error": "In our tests on over 100 crystals, our DFT code's and VASP's mean charges of an element differed by 0.01 e in the median, and by about 0.3 e at most, in perchlorates, where our DFT code's match a calculation with all the electrons."}, "notes": ["Sites are numbered by element in the order of the structure's list, and are given only where an element's atoms differ by 0.05 e or more.", "A Bader charge is not an oxidation state: in a salt it's usually smaller, and in an alloy it also counts how the atoms share the space.", "Our own script averages the atoms' charges, and gives any maximum of the density on a bond between two like atoms of a non-metal or metalloid to those atoms.", "The remaining notes are on the crystal's structure and ground state.", "In a crystal of molecules, the gap in r²SCAN+rVV10 was typically 35 to 45% narrower than by G₀W₀ in our tests."], "structure": {"cell": {"a": 6.341, "b": 7.364, "c": 7.364, "alpha": 71.6, "beta": 88.06, "gamma": 72.61}, "sites": [["C", "2i", 0.0184, 0.4302, 0.2793], ["C", "2i", 0.0263, 0.9488, 0.2652], ["C", "2i", 0.0664, 0.9777, 0.9253], ["C", "2i", 0.2452, 0.8371, 0.3056], ["C", "2i", 0.2649, 0.3176, 0.3187], ["C", "2i", 0.2925, 0.8582, 0.9738], ["C", "2i", 0.364, 0.2945, 0.1351], ["C", "2i", 0.3808, 0.7911, 0.1608], ["H", "2i", 0.0079, 0.416, 0.8159], ["H", "2i", 0.0613, 0.5629, 0.5887], ["H", "2i", 0.0646, 0.6446, 0.7886], ["H", "2i", 0.0772, 0.0175, 0.6228], ["H", "2i", 0.2795, 0.2148, 0.0744], ["H", "2i", 0.2935, 0.1687, 0.425], ["H", "2i", 0.3167, 0.7832, 0.4517], ["H", "2i", 0.3483, 0.4001, 0.3762], ["H", "2i", 0.3475, 0.4419, 0.0289], ["H", "2i", 0.4471, 0.2966, 0.802], ["O", "2i", 0.4065, 0.8185, 0.8249]], "relaxed_in": "r²SCAN+rVV10", "starting_structure": "a measured one from the Crystallography Open Database"}, "values": {"mean_charges_e": {"C": 0.11, "H": 0.03, "O": -1.17}, "charges_of_unlike_sites_e": {"C1": -0.03, "C2": -0.03, "C3": -0.02, "C4": -0.04, "C5": 0.04, "C6": 0.51, "C7": 0.47, "C8": -0.03, "H1": 0.01, "H2": 0.02, "H3": 0.01, "H4": 0.06, "H5": 0.04, "H6": 0.02, "H7": 0.05, "H8": 0.0, "H9": 0.02, "H10": 0.06}, "mean_basin_volumes_Å3": {"C": 9.4, "H": 6.4, "O": 14.2}}, "ground_state": {"method": "r²SCAN+rVV10", "program": "our DFT code", "energy_above_hull_meV_per_atom": 133, "magnetic_order": "none"}, "notes_on_the_results": {"notes": ["The remaining notes are on the crystal's structure and ground state.", "Its volume ends 6% smaller than in the measured structure from which it began. The calculation leaves out thermal and zero-point expansion."]}, "run_times": {"this_property": ["Our DFT code, r²SCAN+rVV10 single point with Bader charges (38 atoms, 140 k-points): 26 s on 16 vCPUs (AMD EPYC)."]}}